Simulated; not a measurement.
{"formula": "Co3Al2Si3", "space_group": "P-1", "property": "surface energy and work function", "of": {"face": "(0 0 1)", "terminations": ["Si, with Co at 0.42 Å and Si at 0.92 Å beneath it as cut", "Al, with Co at 0.37 Å and Si at 1.00 Å beneath it as cut"]}, "method": {"name": "r²SCAN on a slab", "program": "dft", "known_error": "In our r²SCAN tests on four faces of Fe and Ni, work functions were 0.25 to 1.0 eV too low, and Fe's mean surface energy matched measurement; other magnets' are untested."}, "notes": ["The slab was started in the crystal's magnetic order, and no other was tried at the face.", "The surface stress is rough: in our test on one face of a metal, it went from 0.8 to 1.9 N/m with the mesh and the thickness.", "The moments are sizes, for each element's outermost atoms, however deep those lie. Each is within a sphere whose radius is about 0.4 of its atom's shortest bond, so a change in that bond at the face changes the value by that alone.", "The slab's two sides differ, so its energy and stress are their means, and any pair of numbers is in the order of the terminations.", "The slab is bare and stoichiometric. A learned potential (PET-OMat) chose its cut and starting positions, from which r²SCAN relaxed it, with its middle held. A reconstruction may have been missed, and no other thickness was tried.", "The remaining notes are on the crystal's structure and ground state.", "r²SCAN puts the magnetic metals Cr, Fe and Co too low in energy beside many of their compounds, so one that has been made can seem unstable, most of all where that element is among its competing phases."], "caution": "The crystal's structure or ground state is in some doubt; see the notes after the results.", "values": {"mean_surface_energy_J_per_m2": 1.65, "work_function_eV": [4.92, 4.47], "mean_tensile_surface_stress_averaged_over_directions_N_per_m": 3.2, "outer_atoms_move_out_from_slab_middle_A": [{"Si": -0.07}, {"Al": 0.0}], "moment_within_spheres_of_topmost_atoms_μB": [{"Co": 0.09}, {"Co": 1.1}], "their_moment_within_spheres_in_the_crystal_μB": [{"Co": 0.25}, {"Co": 0.47}]}, "structure": {"cell": {"a": 4.662, "b": 6.259, "c": 7.346, "alpha": 97.48, "beta": 108.44, "gamma": 103.81}, "sites": [["Co", "2i", 0.0152, 0.2998, 0.4148], ["Co", "2i", 0.1374, 0.3191, 0.0622], ["Co", "2i", 0.3838, 0.0071, 0.2219], ["Al", "2i", 0.0904, 0.65, 0.2767], ["Al", "2i", 0.3956, 0.675, 0.0083], ["Si", "2i", 0.1497, 0.9884, 0.8709], ["Si", "2i", 0.2701, 0.0468, 0.5127], ["Si", "2i", 0.4569, 0.5903, 0.6474]], "relaxed_in": "r²SCAN", "starting_structure": "a guess, made by putting other elements into another crystal's structure, and relaxing or resizing it with learned potentials", "slab": {"atoms": 32, "thickness_A": 13.6, "surface_cell": {"a": 4.66, "b": 6.26, "gamma": 103.8}}}, "ground_state": {"method": "r²SCAN", "program": "dft", "energy_above_hull_meV_per_atom": 113, "magnetic_order": "ferromagnetic", "kind_of_order_is_decided_in_this_method": false}, "notes_on_the_results": {"notes": ["The cut breaks 17.6 Co–Si (2.23 to 2.42 Å), 14.1 Al–Si (2.62 to 2.85 Å) and 7.1 Co–Al (2.46 to 2.53 Å) bonds per nm², besides 7.1 Al–Si (2.89 to 2.92 Å) contacts, for the two new faces together.", "Another cut of this face gives 1.65 J/m², as the mean of its two sides.", "The remaining notes are on the crystal's structure and ground state.", "The magnetic order is undecided, since the lowest states are too close to rank with confidence. DFT often gives a metal weak moments that the real one lacks, so this one's may not be real."]}, "run_times": {"this_property": ["The learned potential PET-OMat, first guess at the structure, which DFT may not use (16 atoms): 9 s on 4 vCPUs (AMD EPYC).", "The learned potential PET-OMat, screening and relaxations of candidate slabs, 3 runs (at most 96 atoms): from 63 s (1 face) to 6.0 min (15 faces) on 16 vCPUs (AMD EPYC), summing to 8.4 min.", "r²SCAN relaxation in a fixed cell, 5 runs (spin-polarised, cell with vacuum): from 72 s (32 atoms, 40 k-points, 7 steps) to 8.1 min (64 atoms, 30 k-points, 8 steps) on 16 vCPUs (AMD EPYC), summing to 18 min.", "r²SCAN single point, 8 runs (spin-polarised): from 64 s (16 atoms, 1,080 k-points) to 8.2 min (64 atoms, 56 k-points, cell with vacuum) on 16 vCPUs (AMD EPYC), summing to 24 min.", "Together these used 13 vCPU-hours.", "These runs were for 4 cuts of its faces together."]}}